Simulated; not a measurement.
{"formula": "BiI3", "space_group": "R-3", "property": "relaxed structure and ground state", "method": {"name": "optB86b-vdW", "program": "VASP 6.6.1", "in_general": "The crystal is relaxed with density functional theory in VASP, a plane-wave PAW code, using optB86b-vdW, a nonlocal van der Waals functional, with spin. DFT starts from a learned potential's guess (PET-MAD or PET-OMat) where that lies near the starting structure, and from the starting structure too where the guess goes far. A few collinear magnetic orders are tried wherever a moment survives, and the relaxation keeps the starting symmetry unless such an order lowers it. All this is at 0 K, for perfectly ordered crystals, without zero-point energy, spin–orbit coupling or a Hubbard U. VASP gives the energies, forces and stresses, and our own optimiser moves the atoms and the cell, with the stress corrected for the finite cutoff.", "caveats": ["Spin–orbit coupling, which is left out, may narrow this gap. In our tests on 266 insulators with bismuth, pooled over methods from PBE and r²SCAN to hybrids and G₀W₀, it took 0.45 eV off the gap in the median, and up to 1.7."]}, "structure": {"cell": {"a": 7.546, "c": 20.769}, "sites": [["Bi", "6c", 0, 0, 0.1665], ["I", "18f", 0.0004, 0.3353, 0.9207]], "relaxed_in": "optB86b-vdW", "starting_structure": "a measured one from the Crystallography Open Database", "before_relaxation": {"space_group": "R-3", "cell": {"a": 7.516, "c": 20.718}, "sites": [["Bi", "6c", 0, 0, 0.1667], ["I", "18f", 0.002, 0.3415, 0.9195]]}}, "values": {"volume_Å3_per_atom": 42.67, "density_g_per_cm3": 5.74, "formation_energy_eV_per_atom": -0.446, "band_gap_eV": 2.33, "least_direct_gap_eV": 2.35, "magnetic_order": "none"}, "measured": ["Measured at an unlisted temperature: a = 7.516 Å and c = 20.718 Å (Zeitschrift für Kristallographie 123, 67, 1966; COD 8104287). The relaxed volume is 1.1% larger. In the measured cell, the relaxed fractional coordinates put every atom within 0.05 Å of its measured place."], "notes_on_the_results": {"notes": ["Relaxed BiI₃: space group R-3, 8 atoms in the primitive cell, 42.67 Å³ per atom, 5.74 g/cm³", "Neighbours: Bi has 6 I (3 at 3.10 and 3 at 3.11 Å) [BiI₆ octahedron]. I has 2 Bi at 3.10 and 3.11 Å (89° apart).", "The strongest bonds, judged by their lengths, form layers, and the shortest contact between those is I–I at 4.13 Å.", "Formation energy: −0.446 eV per atom, from rhombohedral Bi (space group R-3m) and solid I₂ (space group Cmce).", "Magnetism: no moments survive from a start with parallel spins.", "Band gap (optB86b-vdW): 2.33 eV, indirect, from a point near k = (0.08, 0.21, 0.2) to a point near k = (0, 0, 1). The least direct gap is 2.35 eV, at a point near k = (0, 0, 1). Spin–orbit coupling, which is left out, may narrow this gap. In our tests on 266 insulators with bismuth, pooled over methods from PBE and r²SCAN to hybrids and G₀W₀, it took 0.45 eV off the gap in the median, and up to 1.7. Here k is in the reciprocal axes of the conventional cell."]}, "run_times": {"this_calculation": ["VASP, optB86b-vdW single point (8 atoms, 16 k-points, spin-polarised, light settings): 39 s on 16 vCPUs (AMD EPYC).", "The learned potential PET-OMat, finite-difference Hessian to precondition DFT's relaxation, 2 runs (8 atoms): 10 to 11 s each on 4 vCPUs.", "VASP, optB86b-vdW relaxation, 2 runs (8 atoms): 2.2 min (4×4×4 k-mesh, 3 steps) and 3.7 min (16 k-points, 5 steps) on 16 vCPUs.", "VASP, optB86b-vdW single point with band energies (8 atoms, 3×3×3 k-mesh, bands at 99 k-points): 2.2 min on 16 vCPUs (AMD EPYC).", "Together these used 2.4 vCPU-hours."]}}